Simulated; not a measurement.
{"formula": "EuAuIn2", "space_group": "Cmcm", "property": "magnetic ordering temperature, exchange couplings and magnons", "method": {"name": "r²SCAN+U (U = 5.4 eV on Eu) linear response, with a classical Monte Carlo", "program": "The DFT code and UppASD 6.0.2"}, "notes": ["These values belong to the calculated collinear order, which may well not be the real one, and another order would have others.", "The spins are turned slightly, with all the electrons free to relax, and the energy is mapped on E = −Σ J e·e over pairs of unit vectors, so a positive J favours parallel spins.", "The Curie–Weiss temperature is much rougher than an ordering temperature, and can have the wrong sign where couplings compete.", "A coupling's neighbours are the number of such pairs that an atom of its first site has, on average.", "The values leave out spin–orbit coupling.", "The remaining notes are on the crystal's structure and ground state.", "r²SCAN puts Eu's filled 4f levels too high, which narrows the gap of a compound of divalent Eu or closes it, and its volume can be 5% too small.", "r²SCAN can choose the wrong magnetic order in a metal."], "caution": "Some of these results are doubtful; see the notes after them.", "values": {"curie_temperature_K": 28, "mean_field_temperature_K": 33, "curie_weiss_temperature_K": 33, "model_keeps_the_order": true, "magnon_bandwidth_meV": 5.0, "mean_spins_with_what_they_induce_μB": {"Eu": 7.19}, "chief_couplings": [{"pair": "Eu–Eu", "distance_Å": 4.14, "neighbours": 2, "J_meV": 1.49}, {"pair": "Eu–Eu", "distance_Å": 4.68, "neighbours": 2, "J_meV": -0.88}, {"pair": "Eu–Eu", "distance_Å": 5.87, "neighbours": 4, "J_meV": 0.12}, {"pair": "Eu–Eu", "distance_Å": 6.02, "neighbours": 4, "J_meV": 0.56}, {"pair": "Eu–Eu", "distance_Å": 6.25, "neighbours": 4, "J_meV": 0.77}, {"pair": "Eu–Eu", "distance_Å": 7.54, "neighbours": 2, "J_meV": -0.3}, {"pair": "Eu–Eu", "distance_Å": 8.85, "neighbours": 4, "J_meV": -0.25}]}, "structure": {"cell": {"a": 4.683, "b": 11.093, "c": 7.542}, "sites": [["Eu", "4c", 0, 0.077, 0.25], ["Au", "4c", 0, 0.7903, 0.25], ["In", "8f", 0, 0.3647, 0.0516]], "relaxed_in": "r²SCAN", "starting_structure": "a measured one from the Crystallography Open Database"}, "ground_state": {"method": "r²SCAN", "program": "dft", "energy_above_hull_meV_per_atom": 0, "magnetic_order": "ferromagnetic", "kind_of_order_is_decided_in_this_method": false}, "notes_on_the_results": {"notes": ["Europium's couplings are weak, so they can be sensitive to the PAW data, to the U, and to the orbitals on which that acts, which here are orthogonalised pseudo-atomic ones.", "In this calculation it is a metal.", "All of one atom's couplings add up to: Eu +8.58 meV. The model fades them out between 12 and 24 Å, and each sum is of the faded ones, though the chief couplings are given whole. Couplings that aren't listed change these sums markedly.", "In the model this order is stable against every small turn, so no spiral, canting or other order lies lower. But the DFT code, with all the couplings that its k-mesh gives and none faded out, warned that the order is unstable. So it is doubtful that the order holds, though the model keeps it.", "Couplings that oppose this order cancel 40% of those that favour it. The Monte Carlo's figure is sensitive to errors in that share.", "The magnons are from linear spin-wave theory without anisotropy, and the stiffness D of ħω = Dq² is 24 meV Å², the geometric mean of three principal values that run from 15 to 32. That is an exchange stiffness A of 0.72 pJ/m. But the long waves depend too much on distant couplings for that to be given as a value. The higher magnons would be broadened by the electrons' spin flips.", "The response is on a k-mesh of 756 points, with a smearing of 0.1 eV.", "A metal's distant couplings converge slowly. In our test on 142 metals of up to 16 atoms, by the force theorem, a k-mesh 1.5 times as fine, with the couplings faded out by 36 Å, changed the mean-field temperature by a median 1%. It changed those stiffnesses and magnon speeds that we would give as values by a median 3%, and one in ten by over 14%, and it reversed the order's stability against small turns in 9 of the metals.", "The remaining notes are on the crystal's structure and ground state.", "The magnetic order is undecided, since the lowest states are too close to rank with confidence.", "Spin–orbit coupling takes the ground state's density of states at the Fermi level from 0.47 to 0.79 per eV per atom. So large a change may come from a sharp peak, and is then unreliable."]}, "run_times": {"this_property": ["r²SCAN+U single point (8 atoms, 72 k-points, spin-polarised, light settings): 11 s on 4 vCPUs (AMD EPYC).", "r²SCAN+U single point with exchange couplings (8 atoms, 756 k-points, spin-polarised): 6.3 min on 16 vCPUs (Intel Xeon).", "UppASD, classical Heisenberg Monte Carlo temperature scan with the model's ground state and spin waves (2 spins and 602 couplings per cell, supercells of some thousands of spins): 4.7 min on 2 vCPUs (AMD EPYC).", "Together these used 1.8 vCPU-hours."]}}